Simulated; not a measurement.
{"formula": "As2Se3", "space_group": "P2_1/c", "property": "a dopant's or impurity's charge states, levels and formation energy", "of": {"defect": "interstitial F"}, "series": ["Guests between the atoms in As2Se3 (P2_1/c)", "F between the atoms in different crystals"], "results": {"r²SCAN+rVV10": {"method": {"name": "r²SCAN+rVV10 supercell at one k-point, searched from several starting structures in PBEsol, corrected for its size, and set against HSE06's band edges, with the energies of the states that are stable or nearly so from a larger supercell of 120 atoms at four k-points", "program": "VASP 6.6.1 for the supercells and the alignment of the band edges, and our DFT code for the host's permittivities, gap in HSE06 and competing phases, with our own scripts for the search, the relaxations and the size correction", "known_error": "As it's run here, against 10 measured levels of interstitials (all in Si or Ge), this method was 0.08 eV off on average, or 7% of the gap (18% at worst), where guessing mid-gap is 27% off. Any that it didn't find in the gap (2) count as at its edge. That passed our mark. The tests of the method as it's run here weren't blind: the calculation, and our rules for which values count, were refined after results on those cases had been seen, though nothing was fitted to them. Formation energies were checked only for 8 interstitial 3d metals in Si, and were 0.43 eV (16%) from measured ones on average, and mostly too low.", "formation_energies": "They are VASP's, all raised by 0.04 eV, which is our DFT code's difference from it on single points at a charge of −1, each with its own elements. That is because VASP's PAW files here are lighter."}, "values": {"host_band_gap_in_HSE06_eV": 2.0, "stable_charges": [1, -1], "further_charges_may_be_stable": true, "transition_levels": [{"charges": "+1/-1", "above_valence_band_eV": 0.65, "below_conduction_band_eV": 1.35}], "formation_energy_with_fermi_level_at_valence_band_top_eV": {"+3": 0.64, "+2": 1.09, "+1": 0.59, "0": 1.31, "-1": 1.89}, "formation_energy_with_fermi_level_in_mid_gap_eV": 0.89, "growth_for_these_energies": {"favours_the_defect": "most", "chemical_potentials_from_elements_at_0_K_eV": {"F": -2.95}, "in_equilibrium_with": ["elemental Se", "solid AsF₃ from the Materials Project"]}}, "bader_charges": {"method": "Bader's partition of r²SCAN+rVV10's density in our DFT code, on VASP's structures and spins, in units of e. They are usually much smaller than formal charges.", "by_the_cell's_charge": {"+1": {"guest": -0.7, "nearest_neighbours": [{"element": "As", "count": 1, "mean_charge": 1.04, "in_the_perfect_crystal": 0.55}]}, "−1": {"guest": -0.74, "nearest_neighbours": [{"element": "As", "count": 1, "mean_charge": 0.95, "in_the_perfect_crystal": 0.55}]}}}, "second_code": {"method": "Our DFT code repeated the stable states in r²SCAN+rVV10 as single points on VASP's structures and spins, with its own PAW files and its own energies of the elements. It then searched each for a lower electronic state, with the spin free and the atoms held. The structures, the band edges, any change in a larger supercell and any hydrogen-like estimate are taken from the first calculation, so those aren't checked.", "levels_above_valence_band": {"(+1/−1)": {"VASP_eV": 0.65, "dft_eV": 0.67, "difference_as_percent_of_the_gap": 1.2}}, "formation_energy_from_the_elements_in_mid_gap": {"VASP_eV": -2.1, "dft_eV": -2.06, "difference_as_percent": 1.8}, "search_by_charge": {"+1": "It found no state more than 0.05 eV lower.", "−1": "It found no state more than 0.05 eV lower."}}, "g0w0": {"method": "Our DFT code ran G₀W₀ from r²SCAN, without spin–orbit coupling, on the host's own cell, with a k-mesh of 4×2×2, and on the defect's closed shells, with the supercell's 60 sites and one k-point. A closed shell's quasiparticle gives the level with the atoms held, and our own code corrects that for the cell's size, taking its charge as a point. VASP's energy of the relaxation that follows is added where an electron leaves, and subtracted where one arrives. A level that takes several electrons at once is the mean of its steps. These levels weren't converged in the cell's size or checked against measurements, and a d or f level can depend strongly on the functional from which G₀W₀ starts.", "host's_gap_eV": 2.13, "levels": {"(+1/−1)": {"r²SCAN+rVV10's_level_as_percent_of_HSE06's_gap": 32, "G₀W₀'s_level_above_its_valence_band_eV": 0.71, "as_percent_of_its_gap": 33, "steps": [{"from_charge": 1, "to_charge": 0, "G₀W₀'s_level_with_the_atoms_held_eV": 1.41, "r²SCAN+rVV10's_relaxation_energy_eV": 0.58}, {"from_charge": -1, "to_charge": 0, "G₀W₀'s_level_with_the_atoms_held_eV": 0.43, "r²SCAN+rVV10's_relaxation_energy_eV": 0.2, "change_in_a_larger_supercell_eV": -0.03}]}}}}, "HSE06": {"method": {"name": "HSE06 supercell at one k-point, with the atoms relaxed from where r²SCAN+rVV10 left them after a search in PBEsol, and also from where the other hybrid did, and corrected for its size, with r²SCAN+rVV10's changes of energy in a larger supercell of 120 atoms at four k-points", "program": "Our DFT code, after the semilocal runs in VASP 6.6.1, with our own scripts for the search, the relaxations and the size correction", "known_error": "As it's run here, against 9 measured levels of interstitials (all in Si or Ge), this method was 0.13 eV off on average, or 12% of the gap (28% at worst), where guessing mid-gap is 26% off. Any that it didn't find in the gap (2) count as at its edge. That missed our pass mark, since it lacked over a fifth of the levels. It gave no value for 1 more. The tests of the method as it's run here weren't blind: the calculation, and our rules for which values count, were refined after results on those cases had been seen, though nothing was fitted to them."}, "values": {"host_band_gap_eV": 2.04, "stable_charges": [3, 1, -1], "transition_levels": [{"charges": "+3/+1", "above_valence_band_eV": 0.06, "below_conduction_band_eV": 1.98}, {"charges": "+1/-1", "above_valence_band_eV": 0.73, "below_conduction_band_eV": 1.3}]}}, "DD-RSH-CAM": {"method": {"name": "DD-RSH-CAM supercell at one k-point, with the atoms relaxed from where r²SCAN+rVV10 left them after a search in PBEsol, and also from where the other hybrid did, and corrected for its size, with r²SCAN+rVV10's changes of energy in a larger supercell of 120 atoms at four k-points", "program": "Our DFT code, after the semilocal runs in VASP 6.6.1, with our own scripts for the search, the relaxations and the size correction", "known_error": "As it's run here, against 9 measured levels of interstitials (all in Si or Ge), this method was 0.23 eV off on average, or 20% of the gap (54% at worst), and mostly too high, where guessing mid-gap is 26% off. Any that it didn't find in the gap (2) count as at its edge. That missed our pass mark, since it lacked over a fifth of the levels. It gave no value for 1 more. The tests of the method as it's run here weren't blind: the calculation, and our rules for which values count, were refined after results on those cases had been seen, though nothing was fitted to them."}, "values": {"host_band_gap_eV": 2.16, "stable_charges": [3, 1, -1], "transition_levels": [{"charges": "+3/+1", "above_valence_band_eV": 0.09, "below_conduction_band_eV": 2.07}, {"charges": "+1/-1", "above_valence_band_eV": 0.85, "below_conduction_band_eV": 1.31}]}}}, "formation_energy_from_the_elements_in_mid_gap": {"about": "The guest comes from its element at 0 K, and any atom that it replaces returns to its own, so no compound limits their chemical potentials. The Fermi level is in the middle of HSE06's gap, and each method has its own lowest charge there. The elements have r²SCAN's structures and magnetic orders in each method, but for weak moments and moves worth under 0.05 eV, and any change that r²SCAN found in a larger supercell is added in each. Unless it's noted otherwise, the r²SCAN and rev-vdW-DF2 values are VASP's, shifted by our DFT code's difference from it on single points in r²SCAN. The HSE06 value comes from the same code and supercells as its levels, with no dispersion forces. The rev-vdW-DF2 value comes from single points in VASP on r²SCAN's structures and spins, at each charge within 0.5 eV of the lowest in r²SCAN. HSE06's and rev-vdW-DF2's formation energies haven't been checked against measurements.", "r²SCAN+rVV10": {"program": "VASP, shifted towards our DFT code", "charge": -1, "energy_eV": -2.06}, "HSE06": {"program": "our DFT code", "charge": -1, "energy_eV": -1.72, "by_charge_with_fermi_level_at_valence_band_top_eV": {"+3": -2.28, "+1": -2.17, "−1": -0.7}}, "rev-vdW-DF2": {"program": "VASP, shifted towards our DFT code", "charge": -1, "energy_eV": -2.02}, "agreement": {"on_the_sign": "they agree", "spread_eV": 0.34, "spread_as_percent_of_the_mean_size": 18}}, "explaining_quantities": {"about": "These are for the first supercell, and the charges that came out stable, except those whose energy is only an estimate. Each functional relaxes from the last one's structure, and stops once it's predicted to gain under 8 meV more (16 in r²SCAN, after its first step), so distances may be a few hundredths of an Å off its own minimum, or still the last one's. One k-point can split bonds that should be equal, by as much as 6% for a soft centre in a narrow gap, and so a splitting of that size doesn't show a real distortion. A guest's move off its site may be false too. Orbitals are Kohn–Sham ones at the supercell's one k-point, which misses the band edges, and count from that functional's own valence-band top with no correction for the cell's charge, so they aren't transition levels. The nearest atoms needn't all be bonded.", "host_band_edges_on_r²SCAN+rVV10's_structure_with_the_mean_potentials_aligned": {"r²SCAN+rVV10": {"valence_band_top_eV": 0.0, "conduction_band_bottom_eV": 1.48}, "HSE06": {"valence_band_top_eV": -0.25, "conduction_band_bottom_eV": 1.75}}, "host_static_permittivity_in_r²SCAN_principal_values": [7.4, 12.0, 14.9], "r²SCAN+rVV10": {"moments_and_shares": "within VASP's atomic spheres", "by_charge": {"+1": {"nearest_atoms_Å": {"As": [1.75, 2.99], "Se": [3.06, 3.11]}, "largest_move_of_a_host_atom_Å": 0.83, "the_cell's_moment_μB": 0, "highest_filled_orbital": {"eV": -0.15, "percent_on_the_guest": 0}, "lowest_empty_orbital": {"eV": 1.06, "percent_on_the_guest": 1}}, "-1": {"nearest_atoms_Å": {"As": [1.89, 2.95], "Se": [2.74, 2.9]}, "largest_move_of_a_host_atom_Å": 0.56, "the_cell's_moment_μB": 0, "highest_filled_orbital": {"eV": 0.13, "percent_on_the_guest": 5}, "lowest_empty_orbital": {"eV": 1.59, "percent_on_the_guest": 0}}}}, "HSE06": {"moments_and_shares": "Hirshfeld's and Voronoi's, in our DFT code", "by_charge": {"+3": {"nearest_atoms_Å": {"As": [1.77], "Se": [2.88, 3.13, 3.14]}, "largest_move_of_a_host_atom_Å": 2.46, "the_cell's_moment_μB": 0, "highest_filled_orbital": {"eV": -0.06, "percent_on_the_guest": 0}, "lowest_empty_orbital": {"eV": 1.89, "percent_on_the_guest": 1}}, "+1": {"nearest_atoms_Å": {"As": [1.74, 3.02], "Se": [3.07, 3.14]}, "largest_move_of_a_host_atom_Å": 0.83, "the_cell's_moment_μB": 0, "highest_filled_orbital": {"eV": -0.16, "percent_on_the_guest": 0}, "lowest_empty_orbital": {"eV": 1.59, "percent_on_the_guest": 1}}, "-1": {"nearest_atoms_Å": {"As": [1.86, 2.98], "Se": [2.76, 2.95]}, "largest_move_of_a_host_atom_Å": 0.6, "the_cell's_moment_μB": 0, "highest_filled_orbital": {"eV": 0.15, "percent_on_the_guest": 4}, "lowest_empty_orbital": {"eV": 2.17, "percent_on_the_guest": 0}}}}, "DD-RSH-CAM": {"moments_and_shares": "Hirshfeld's and Voronoi's, in our DFT code", "by_charge": {"+3": {"nearest_atoms_Å": {"As": [1.74], "Se": [2.88, 3.11, 3.11]}, "largest_move_of_a_host_atom_Å": 2.45, "the_cell's_moment_μB": 0, "highest_filled_orbital": {"eV": -0.06, "percent_on_the_guest": 0}, "lowest_empty_orbital": {"eV": 2.03, "percent_on_the_guest": 1}}, "+1": {"nearest_atoms_Å": {"As": [1.68, 3.06], "Se": [3.06, 3.13]}, "largest_move_of_a_host_atom_Å": 0.73, "the_cell's_moment_μB": 0, "highest_filled_orbital": {"eV": -0.19, "percent_on_the_guest": 0}, "lowest_empty_orbital": {"eV": 1.81, "percent_on_the_guest": 1}}, "-1": {"nearest_atoms_Å": {"As": [1.81, 2.99], "Se": [2.76, 2.97]}, "largest_move_of_a_host_atom_Å": 0.61, "the_cell's_moment_μB": 0, "highest_filled_orbital": {"eV": 0.17, "percent_on_the_guest": 3}, "lowest_empty_orbital": {"eV": 2.3, "percent_on_the_guest": 0}}}}}, "structure": {"host": {"relaxed_in": "r²SCAN+rVV10", "relaxed_by": "our DFT code", "cell": {"a": 4.322, "b": 9.996, "c": 12.807, "beta": 109.2}, "sites": [["As", "4e", 0.108, 0.1757, 0.4892], ["As", "4e", 0.3747, 0.1973, 0.7645], ["Se", "4e", 0.1281, 0.6193, 0.5974], ["Se", "4e", 0.3178, 0.0911, 0.3468], ["Se", "4e", 0.4401, 0.702, 0.3782]], "starting_structure": "a measured one from the Crystallography Open Database"}, "defect_in_r²SCAN+rVV10": {"supercell_vectors_Å": [[0.0, 9.996, 0.0], [0.104, 0.0, 12.094], [12.967, 0.0, 0.006]], "the_16_nearest_atoms_from_the_guest_by_charge_Å": {"+1": [["As", 1.16, -1.19, 0.54], ["As", 0.64, -0.48, -2.88], ["Se", 2.07, 0.15, 2.26], ["Se", -2.22, 0.12, 2.18], ["Se", -2.37, -1.7, -1.22], ["Se", -2.05, 2.26, -0.87], ["Se", -0.09, -2.93, 1.52], ["Se", 2.32, 2.22, -0.91], ["Se", 2.36, -1.82, -1.62], ["Se", 0.31, 3.27, 1.86], ["As", -3.75, -0.66, 0.49], ["As", -0.52, 3.07, -2.58], ["As", -1.56, -1.88, 3.23], ["As", 1.71, 4.29, 0.15], ["Se", -0.01, -2.54, -3.92], ["As", -3.72, -0.45, -2.81]], "-1": [["As", 0.13, -1.72, 0.76], ["Se", 2.28, 1.37, -0.67], ["Se", -2.48, 1.37, -0.61], ["As", 0.34, -1.37, -2.59], ["Se", 1.73, -0.81, 2.39], ["Se", 0.16, 2.3, 2.1], ["As", -0.79, 2.07, -2.23], ["Se", 1.72, -2.57, -0.99], ["Se", -2.28, -0.89, 2.4], ["As", 1.51, 3.4, 0.4], ["Se", -2.6, -2.52, -0.99], ["As", -3.94, -1.51, 0.78], ["Se", -0.09, 4.14, -1.25], ["As", -2.88, 3.5, 0.41], ["Se", -0.15, -4.07, 2.1], ["Se", 1.86, -0.52, -4.31]]}}}, "notes": {"on all the methods": ["Charges from +3 to −1 were calculated, in a supercell of 60 atoms whose images lie 10.0 Å apart. There, at one mean-value k-point, away from Γ, VASP relaxed 139 defect structures with PBEsol, and then, with r²SCAN+rVV10, the best at each charge that the defect held. A relaxation stops, often at its first step in the second functional, once it is predicted to gain under 4 meV more in the first or 8 meV in the second (16 after its first step), and that gain is counted. One that runs out of steps may have up to 50 meV left. The size correction (after Kumagai and Oba) uses a static permittivity of 7.4 to 14.9 by axis. Of the structures in PBEsol, 60 began from random places, at charges of +3, +2, +1, 0 and −1, and 21 of these came to no usable end. Where PBEsol left other forms near the best there, the lowest few were relaxed in r²SCAN+rVV10 too. Last, nine in PBEsol began from the best structure of a nearby charge. That stage, with its finds carried to nearby charges, lowered the first supercell's own state by 0.25 eV at +1.", "Only its likeliest places and some random ones were calculated, so a lower one may have been missed.", "A guest that takes a host atom's site, and leaves that atom between the others, can count as this defect too, but the search often misses such forms. The values aren't compared with those of the two as separate defects, which may cost less.", "Only the nearest neighbours are listed, so longer bonds may be left out.", "Every value leaves out spin–orbit coupling, which in r²SCAN+rVV10 hardly changes the host's gap.", "The host was relaxed with its symmetry kept. On a coarser k-mesh that both codes took, VASP's gap with the supercell's PAW files differs from our DFT code's in HSE06 by −0.006 eV (−0.3%), and in DD-RSH-CAM by +0.011 eV (+0.5%).", "DD-RSH-CAM's share of exact exchange comes from the electronic permittivity in r²SCAN, and wasn't made self-consistent. Fitted to the screening in the random-phase approximation on r²SCAN's bands, its inverse range is 1.20 Å⁻¹.", "The search can still miss a lower structure. In 91 settled defects of a random sample, twelve further random starting structures at each charge that they held lowered the least energy at some Fermi level by over 0.1 eV in 11, in r²SCAN's first supercell. The median of those falls was 0.4 eV (17% of the gap), and the largest 1.9 eV. Counting unstable charges too, 27 of 424 states fell by over 0.1 eV. This record's values include no such further random structures.", "At a charge of +1, the stage with random starts replaced the search's earlier state, for a gain of under 0.5 eV. That earlier state didn't go on to any larger supercell or hybrid, where it could be the lower. ", "To scale any error here, 0.1 eV is 5% of this crystal's gap in HSE06. The tests and other runs of ours that the methods' notes cite mostly used earlier builds of the programs."], "on r²SCAN+rVV10": ["Aligned by the mean electrostatic potential, HSE06's valence-band top lies 0.25 eV below r²SCAN+rVV10's, and its conduction-band bottom 0.26 eV above r²SCAN+rVV10's, whose gap is 1.48 eV with the supercell's settings. Unless it is said below, a deep level stays put while those edges move, so its depth changes by that edge's shift.", "With r²SCAN+rVV10, VASP also relaxed the states that are stable or nearly so in a larger supercell, of 120 atoms whose images lie 15.7 Å apart, and corrected them likewise. That changed their energies by +0.06 eV at +3, −0.07 eV at +2, 0.00 eV at +1, 0.00 eV at 0 and −0.03 eV at −1. In that cell they and the perfect crystal were last relaxed with four k-points in place of one, which by itself changed their energies by up to 0.01 eV, except that a state with a trapped or a widely spread carrier kept one, and takes that change from a state without it. The results include those changes, while the structures and the relaxation that follows a capture are the first cell's. Any other charge takes the change of the nearest one that was repeated. Counting from the valence-band top, the first cell alone gave (+3/+1) at 0.01 eV; (+1/−1) at 0.66 eV.", "The level (+1/−1) takes more than one electron at once, but there the charge 0 lies 0.07 eV higher, so near that a negative U isn't shown.", "At a charge of −1, it has 1 As at 1.89 Å. At a charge of +1, it has 1 As at 1.75 Å, and one As atom has moved 0.8 Å away from it, and two Se have formed a bond of 2.83 Å.", "At a charge of +3 it or the atoms near it can rearrange, but the best such structure that was found misses being stable by 0.04 eV where it comes nearest: it has 1 As at 1.79 Å, and one Se atom has moved 2.4 Å away from it, and two Se have formed a bond of 2.34 Å.", "From its element at 0 K, whatever else that would form, it costs 2.95 eV less.", "Of that relaxation, 0.04 eV is the correction for the cell's size, mostly for the ions' polarisation beyond it. The motion and its forces are only those within the cell. By the forces that set off that motion, the phonons' mean energy is 26 meV, and so the Huang–Rhys factor is 12. That makes the band 0.22 eV wide at half its height in the cold, and 0.32 eV at 300 K. The two states' parabolas cross 0.92 eV up, which is the classical barrier to capture without light. Any error in HSE06's gap passes into these energies. That isn't among the levels above, since the state at a charge of 0 misses being stable by 0.07 eV where it comes nearest. In that state, with one unpaired electron and 67% of the atoms' spin on three Se and one As, it has 1 As at 1.85 Å. Stiff modes rule the phonons' mean energy, so the Huang–Rhys factor is a lower bound. In our tests of an earlier version of this method in GaN, emission peaks were 0.15 to 0.9 eV too low, or 4 to 26% of its gap.", "These further numbers aren't settled. At a charge of 0 the search for a trapped hole found one that is bound by 0.62 eV, but only 22% of it lies on its leading atom. The distortion that traps the hole costs 0.30 eV, so that its light would peak at 1.08 eV.", "F₂ is taken as no richer than at 1000 K and 1 bar, and all else is at 0 K. With the Fermi level less than 0.11 eV below the conduction-band bottom its energy is below zero, so it would form until it had pushed the Fermi level back.", "At a charge of +2, where it isn't stable, the last carriers may be the band's own, which only so small a cell holds near the defect.", "The chemical potentials rest on energies at 0 K in r²SCAN+rVV10, by our DFT code, of the elements, the host and any competing phases, each relaxed within its symmetry and searched for lower magnetic states in small cells. Those phases were picked from lists of known and predicted crystals by earlier calculations and learned potentials' estimates, so one may have been missed. Unmeasured cells that seem to be only the host with a little of the guest weren't counted.", "The potentials depend on a compound that is made of molecules, and is counted as a solid at 0 K. If it's a gas in a real growth, the defect's cost could differ by an eV or more."], "on HSE06": ["Our DFT code then relaxed the perfect cell and six of the defect's structures in HSE06, on the same lattice but without dispersion forces. The perfect cell's atoms moved by up to 0.04 Å, which gained 0.12 eV, and the defect's structures were given the same moves beforehand. The valence-band top and the gap of 2.04 eV are HSE06's by our DFT code for the crystal's own cell, whose atoms were relaxed likewise, but on a k-mesh and with its symmetry kept. That widened the gap by 0.04 eV.", "At each structure's end our DFT code searched for a lower electronic state, with the net spin free. The atoms were held in that search, so it can miss a state that is lower only once they have moved. For the states that count it found none more than 0.03 eV lower.", "At a charge of +1 the defect was also relaxed from the structure and spin that it has in DD-RSH-CAM, which gave no clearly lower state that it holds tightly.", "With r²SCAN+rVV10, VASP also relaxed the states that are stable or nearly so in a larger supercell, of 120 atoms whose images lie 15.7 Å apart, and corrected them likewise. That changed their energies by +0.06 eV at +3, −0.07 eV at +2, 0.00 eV at +1, 0.00 eV at 0 and −0.03 eV at −1. In that cell they and the perfect crystal were last relaxed with four k-points in place of one, which by itself changed their energies by up to 0.01 eV, except that a state with a trapped or a widely spread carrier kept one, and takes that change from a state without it. HSE06 wasn't run in that cell, and its energies at those charges are given the same changes. Any other charge takes the change of the nearest one that was repeated.", "As the Fermi level rises through the gap, the defect's charge goes from +3 to +1, then −1. (+3/+1) lies 0.06 eV above the valence-band top and 1.98 eV below the conduction-band bottom. It takes more than one electron at once (negative U), and there the charge +2 lies 0.35 eV higher. (+1/−1) lies 0.73 eV above the valence-band top and 1.30 eV below the conduction-band bottom. It takes more than one electron at once (negative U), and there the charge 0 lies 0.14 eV higher.", "Counting from the valence-band top, the study from r²SCAN+rVV10's energies, in HSE06's gap of 2.00 eV on r²SCAN's structure, has (+1/−1) at 0.65 eV.", "At a charge of −1, it has 1 As at 1.86 Å. At a charge of +1, it has 1 As at 1.74 Å, and one As atom has moved 0.8 Å away from it, and two Se have formed a bond of 2.87 Å. At a charge of +3, it has 1 As at 1.77 Å, and one Se atom has moved 2.5 Å away from it, and two Se have formed a bond of 2.32 Å.", "The defect's own relaxation in HSE06 gained 0.07 eV at +3, 0.06 eV at +2, 0.04 eV at +1, 0.03 eV at 0 and 0.03 eV at −1.", "The following capture's numbers are only for information, and aren't settled, since one of its two states isn't counted as stable. At a charge of 0 the defect can capture an electron from the conduction-band bottom, which frees 1.44 eV. The atoms then move, by 3.8 amu^½ Å in mass-weighted distance, and give 0.37 eV to phonons, so the emission peaks at 1.07 eV. Of that relaxation, 0.05 eV is the correction for the cell's size, mostly for the ions' polarisation beyond it. The motion and its forces are only those within the cell. By the forces that set off that motion, the phonons' mean energy is 26 meV, and so the Huang–Rhys factor is 14. That makes the band 0.23 eV wide at half its height in the cold, and 0.34 eV at 300 K. The two states' parabolas cross 0.79 eV up, which is the classical barrier to capture without light. Any error in HSE06's gap passes into these energies. This capture is at the level (0/−1), 0.60 eV above the valence-band top and 1.44 eV below the conduction-band bottom. That isn't among the levels above, since the state at a charge of 0 misses being stable by 0.14 eV where it comes nearest. In that state, with one unpaired electron and 60% of the atoms' spin on two Se and one As, it has 1 As at 1.82 Å.", "That near the valence-band top, and at so high a charge, (+3/+1) may not lie in the gap at all, given the error of the correction for the cell's size.", "At a charge of +3 it has pushed one Se so far that it may have taken that atom's site, and left that atom as the interstitial. The two may then cost less apart."], "on DD-RSH-CAM": ["Our DFT code then relaxed the perfect cell and six of the defect's structures in DD-RSH-CAM, on the same lattice but without dispersion forces. The perfect cell's atoms moved by up to 0.04 Å, which gained 0.13 eV, and the defect's structures were given the same moves beforehand. The valence-band top and the gap of 2.16 eV are DD-RSH-CAM's by our DFT code for the crystal's own cell, whose atoms were relaxed likewise, but on a k-mesh and with its symmetry kept. That widened the gap by 0.04 eV. DD-RSH-CAM's share of exact exchange falls from 100% at short range to 11% at long range, which is the inverse of the crystal's electronic permittivity, and is half way between at 0.4 Å.", "At each structure's end our DFT code searched for a lower electronic state, with the net spin free. The atoms were held in that search, so it can miss a state that is lower only once they have moved. For the states that count it found none more than 0.03 eV lower.", "At a charge of +1 the defect was also relaxed from the structure and spin that it has in HSE06, which gave no clearly lower state that it holds tightly.", "With r²SCAN+rVV10, VASP also relaxed the states that are stable or nearly so in a larger supercell, of 120 atoms whose images lie 15.7 Å apart, and corrected them likewise. That changed their energies by +0.06 eV at +3, −0.07 eV at +2, 0.00 eV at +1, 0.00 eV at 0 and −0.03 eV at −1. In that cell they and the perfect crystal were last relaxed with four k-points in place of one, which by itself changed their energies by up to 0.01 eV, except that a state with a trapped or a widely spread carrier kept one, and takes that change from a state without it. DD-RSH-CAM wasn't run in that cell, and its energies at those charges are given the same changes. Any other charge takes the change of the nearest one that was repeated.", "As the Fermi level rises through the gap, the defect's charge goes from +3 to +1, then −1. (+3/+1) lies 0.09 eV above the valence-band top and 2.07 eV below the conduction-band bottom. It takes more than one electron at once (negative U), and there the charge +2 lies 0.36 eV higher. (+1/−1) lies 0.85 eV above the valence-band top and 1.31 eV below the conduction-band bottom. It takes more than one electron at once (negative U), and there the charge 0 lies 0.15 eV higher.", "Counting from the valence-band top, the study from r²SCAN+rVV10's energies, in HSE06's gap of 2.0 eV, has (+1/−1) at 0.65 eV. That puts (+1/−1) 1.35 eV below HSE06's conduction-band bottom.", "At a charge of −1, it has 1 As at 1.81 Å. At a charge of +1, it has 1 As at 1.68 Å, and one As atom has moved 0.7 Å away from it. At a charge of +3, it has 1 As at 1.74 Å, and one Se atom has moved 2.5 Å away from it, and two Se have formed a bond of 2.32 Å.", "The defect's own relaxation in DD-RSH-CAM gained 0.09 eV at +3, 0.08 eV at +2, 0.10 eV at +1, 0.07 eV at 0 and 0.07 eV at −1.", "The following capture's numbers are only for information, and aren't settled, since one of its two states isn't counted as stable. At a charge of 0 the defect can capture an electron from the conduction-band bottom, which frees 1.46 eV. The atoms then move, by 4.0 amu^½ Å in mass-weighted distance, and give 0.41 eV to phonons, so the emission peaks at 1.05 eV. Of that relaxation, 0.04 eV is the correction for the cell's size, mostly for the ions' polarisation beyond it. The motion and its forces are only those within the cell. By the forces that set off that motion, the phonons' mean energy is 28 meV, and so the Huang–Rhys factor is 15. That makes the band 0.25 eV wide at half its height in the cold, and 0.36 eV at 300 K. The two states' parabolas cross 0.68 eV up, which is the classical barrier to capture without light. Any error in DD-RSH-CAM's gap passes into these energies. This capture is at the level (0/−1), 0.69 eV above the valence-band top and 1.46 eV below the conduction-band bottom. That isn't among the levels above, since the state at a charge of 0 misses being stable by 0.15 eV where it comes nearest. In that state, with one unpaired electron and 62% of the atoms' spin on two Se and one As, it has 1 As at 1.77 Å.", "That near the valence-band top, and at so high a charge, (+3/+1) may not lie in the gap at all, given the error of the correction for the cell's size.", "At a charge of +3 it has pushed one Se so far that it may have taken that atom's site, and left that atom as the interstitial. The two may then cost less apart."]}, "run_times": ["HSE06 single point, with a search for lower states, in our DFT code, 2 runs (60 to 61 atoms): 317 to 781 s each on 8 vCPUs (AMD EPYC, Intel Xeon).", "HSE06 relaxation, with a search for lower states, in our DFT code, 7 runs (60 to 61 atoms): 999 to 5,047 s each on 8 vCPUs (AMD EPYC, Intel Xeon).", "HSE06 band edges of the host in our DFT code, 2 runs (20 atoms): 52 to 126 s each on 16 vCPUs (AMD EPYC, Intel Xeon).", "HSE06 relaxation of the host's own cell in our DFT code (20 atoms): 133 s on 8 vCPUs (Intel Xeon).", "DD-RSH-CAM single point, with a search for lower states, in our DFT code, 2 runs (60 to 61 atoms): 352 to 1,641 s each on 8 vCPUs (AMD EPYC, Intel Xeon).", "DD-RSH-CAM relaxation, with a search for lower states, in our DFT code, 7 runs (60 to 61 atoms): 1,244 to 9,184 s each on 8 vCPUs (AMD EPYC, Intel Xeon).", "DD-RSH-CAM band edges of the host in our DFT code, 2 runs (20 atoms): 115 to 230 s each on 16 vCPUs (Intel Xeon).", "DD-RSH-CAM relaxation of the host's own cell in our DFT code (20 atoms): 84 s on 8 vCPUs (AMD EPYC).", "HSE06 single point of a reference in our DFT code (2 atoms): 5 s on 8 vCPUs (AMD EPYC).", "r²SCAN+rVV10 single point, with a search for lower states, in our DFT code, 3 runs (60 to 61 atoms): 98 to 113 s each on 8 vCPUs (AMD EPYC, Intel Xeon).", "r²SCAN+rVV10 single point of a reference in our DFT code (2 atoms): 4 s on 8 vCPUs (AMD EPYC).", "G₀W₀ of the host in our DFT code (20 atoms): 173 s on 16 vCPUs (Intel Xeon).", "G₀W₀ of a doped supercell in our DFT code, 2 runs (61 atoms): 147 to 151 s each on 16 vCPUs (AMD EPYC)."]}